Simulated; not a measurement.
{"material": "amorphous Sn₆Se₉₄", "nominal_atomic_percent": {"Se": 94.0, "Sn": 6.0}, "how_its_cells_were_made": "A learned potential (a NEP) cooled 6 melts of about 100 atoms (starting temperature 1200 K) at 0.7 K/ps, under 0.3 GPa, and another, PET-MAD, annealed them. VASP, in r²SCAN+rVV10 without spin, then relaxed each glass's atoms and volume at 0 K. The melts were cooled under a load, which was chosen to bring six trial glasses near their measured densities. So fast a quench leaves more disorder than a real glass has, and the composition may really crystallise or unmix.", "cell": "Number 1 of 6. One cell's values scatter about the glass's.", "atoms_in_the_cell": {"Se": 94, "Sn": 6}, "structure": {"method": "A learned potential's quench, last relaxed in r²SCAN+rVV10 by our DFT code.", "cubic_cell_side_angstrom": 14.503, "positions_angstrom": {"Se": [[10.5, 1.2, 9.61], [9.67, 3.95, 4.65], [8.16, 8.98, 4.16], [4.09, 5.51, 2.09], [10.2, 8.81, 9.81], [6.75, 11.77, 2.03], [3.29, 3.61, 8.56], [12.7, 13.82, 6.65], [11.0, 8.66, 1.11], [2.81, 7.92, 7.85], [6.85, 3.41, 1.41], [4.2, 9.44, 8.99], [3.06, 12.28, 6.95], [12.38, 9.51, 10.3], [5.05, 0.6, 11.12], [11.11, 1.32, 13.23], [4.99, 13.27, 1.61], [7.78, 0.27, 3.73], [1.94, 1.66, 11.02], [8.01, 9.52, 13.41], [6.34, 13.54, 12.3], [5.12, 9.24, 1.32], [11.39, 6.96, 2.68], [13.6, 13.03, 10.74], [0.37, 8.81, 5.02], [4.21, 4.51, 12.05], [6.71, 6.16, 13.51], [6.89, 13.71, 7.2], [12.83, 10.06, 1.52], [5.42, 8.46, 10.7], [3.6, 2.6, 0.27], [8.9, 4.49, 1.48], [3.08, 12.29, 2.64], [1.63, 4.09, 0.2], [9.25, 11.44, 14.13], [13.83, 7.3, 12.94], [13.72, 1.3, 7.42], [7.65, 12.47, 4.12], [6.02, 12.34, 8.93], [12.79, 5.45, 1.46], [7.67, 12.52, 10.57], [13.08, 5.89, 5.94], [9.33, 0.48, 1.98], [7.29, 3.84, 4.81], [4.25, 5.33, 9.84], [0.44, 4.32, 6.11], [10.59, 6.5, 11.89], [14.43, 6.91, 0.67], [4.99, 7.67, 5.43], [2.95, 14.45, 7.82], [7.91, 3.58, 10.38], [0.05, 1.78, 2.45], [10.67, 3.19, 6.61], [1.44, 10.54, 12.13], [11.61, 5.16, 7.57], [6.67, 7.27, 3.81], [5.73, 10.09, 13.74], [8.37, 6.69, 0.58], [11.49, 8.88, 5.56], [12.3, 10.09, 12.58], [2.68, 0.52, 0.54], [2.03, 8.88, 3.39], [13.92, 13.56, 13.01], [9.51, 10.61, 8.29], [14.31, 2.68, 11.24], [1.78, 9.93, 14.37], [3.74, 7.37, 0.65], [7.28, 7.58, 9.47], [0.67, 8.18, 8.8], [14.33, 11.07, 5.44], [13.19, 13.46, 2.55], [1.08, 6.06, 11.82], [7.34, 1.29, 8.13], [2.26, 5.62, 5.53], [1.39, 11.98, 1.06], [11.43, 4.44, 11.21], [0.2, 6.05, 9.69], [3.96, 9.58, 4.54], [0.92, 11.45, 7.52], [7.07, 1.76, 14.25], [6.73, 5.04, 6.76], [10.75, 11.92, 12.42], [12.8, 2.67, 3.73], [3.13, 12.09, 11.73], [9.48, 7.9, 5.89], [11.45, 10.86, 7.13], [2.06, 5.08, 3.13], [9.6, 0.39, 11.65], [4.56, 1.86, 5.1], [10.56, 3.56, 13.31], [2.43, 1.39, 6.04], [12.01, 11.48, 3.24], [10.54, 14.36, 5.83], [14.38, 2.6, 0.21]], "Sn": [[8.1, 5.95, 11.32], [13.04, 0.89, 9.87], [5.44, 2.86, 7.31], [1.89, 14.19, 12.67], [11.4, 0.53, 3.5], [6.13, 2.78, 12.05]]}}, "density": {"method": "The volume that VASP's r²SCAN+rVV10 gave after the learned potential's quench.", "known_error": "It was about 4% under the measured density in 32 chalcogenide glasses and films.", "g_per_cm3": 4.43}, "thermal_conductivity": {"method": "Calculated by the harmonic theory of Allen and Feldman, in r²SCAN+rVV10 without spin, by our plane-wave PAW DFT code. That relaxed the cell's atoms again at its volume, to 0.003 eV/Å, and found its force constants by perturbation theory, at 300 eV and Γ. They were interpolated to 4×4×4 wavevectors, with the long-ranged forces of the Born charges. A mode's diffusivity sums its couplings to the others by the heat flux, and we gave that sum's delta function a Gaussian's standard deviation of 0.33 meV, which is four spacings of the lower half of the modes. The modes have Bose–Einstein statistics, and the structure is frozen at every temperature. Anharmonicity, the long free paths of sound waves, any electrons' heat and a film's interfaces are left out.", "known_error": "It usually reads low, and it failed its check on changes. For about 35 chalcogenide glasses and films at room temperature, it gave a median of about 0.75 of the measured value, and 0.6 to 1.15 for eight in ten. Most bulk selenides read about 0.7, as did Ge₂Sb₂Te₅, the best-measured film, while one laboratory's films and two Te-rich glasses mostly read high. It followed the changes among bulk Ge–Ga–Se glasses, but among like tellurides it did worse than assuming none. Other temperatures are unchecked, and many such glasses soften or crystallise below 600 K.", "at_300_k_w_per_m_k": 0.135, "along_x_y_and_z_at_300_k_w_per_m_k": [0.151, 0.144, 0.109], "by_temperature_w_per_m_k": {"100 K": 0.125, "150 K": 0.13, "200 K": 0.133, "250 K": 0.134, "300 K": 0.135, "400 K": 0.135, "500 K": 0.136, "600 K": 0.136}}, "dielectric_response": {"method": "Perturbation theory in r²SCAN+rVV10 by our DFT code, on one shifted k-point, with the ions' part from the harmonic modes at Γ. One soft mode can dominate that part in a cell.", "known_error": "These weren't checked against measurements, and defect levels in a quenched cell's gap can inflate them. In 99 chalcogenide cells the electronic constant was a median 6% above that of a method in VASP, and the static one 9%.", "electronic_dielectric_constant": 7.86, "static_dielectric_constant": 9.43, "mean_born_charges_e": {"Se": -0.18, "Sn": 2.77}}, "run_times": ["r²SCAN+rVV10 relaxation, perturbation theory with a field and Allen–Feldman sums in our DFT code (100 atoms): 1,124 s on 16 vCPUs (AMD EPYC)."]}